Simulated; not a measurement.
{"formula": "Li6OsO6", "space_group": "R-3", "property": "effective masses", "method": {"name": "r²SCAN without spin–orbit coupling or phonons, as the bare bands' conductivity masses, averaged over each edge's carriers at 300 K", "program": "The DFT code and BoltzTraP2 26.3.1"}, "notes": ["A carrier's mass is the harmonic mean over directions.", "The distance to the next band is the least at one k-point, among the states within 0.1 eV of the edge.", "The masses are averaged over magnetic domains.", "Spin–orbit coupling on its heavy atoms can change the masses markedly.", "The moments are held in their order, which a real crystal may have lost at 300 K. Another order, even of nearly the same energy, can halve or double a heavy mass.", "The remaining notes are on the crystal's structure and ground state.", "The magnetic orders were compared without spin–orbit coupling, which is strong on Os, and can change which is lowest.", "r²SCAN can choose the wrong magnetic order, or give one to a crystal that really has none."], "caution": "Some of these results are doubtful; see the notes after them.", "structure": {"cell": {"a": 7.77, "c": 6.907}, "sites": [["Li", "18f", 0.0352, 0.2644, 0.6751], ["Os", "3a", 0, 0, 0], ["O", "18f", 0.0563, 0.2245, 0.1624]], "relaxed_in": "r²SCAN", "starting_structure": "a calculated one, made by putting other elements into a structure from the Materials Project or the Crystallography Open Database and relaxing it with the learned potential PET-OMat"}, "values": {"electron_mass_mₑ": 4.7, "electron_masses_by_direction_mₑ": {"in the ab plane": 4.8, "along c": 4.5}, "electron_density_of_states_mass_mₑ": 7.4, "effective_density_of_conduction_states_at_300_K_per_cm3": 5e+20, "distance_to_the_next_conduction_band_of_its_spin_eV": 0.58, "hole_mass_mₑ": 6.7, "hole_masses_by_direction_mₑ": {"in the ab plane": 6.2, "along c": 7.8}, "hole_density_of_states_mass_mₑ": 8.4, "effective_density_of_valence_states_at_300_K_per_cm3": 6.1e+20, "distance_to_the_next_valence_band_of_its_spin_eV": 0.01}, "ground_state": {"method": "r²SCAN", "program": "dft", "energy_above_hull_meV_per_atom": 0, "magnetic_order": "antiferromagnetic"}, "notes_on_the_results": {"notes": ["The gap of these bands, 0.20 eV, is well under HSE06's, 1.45, but HSE06 can overstate the gaps of such compounds, so either may be the nearer.", "The real crystal may be a metal, without these band edges.", "The magnetic cell is twice as large as the crystal's primitive cell. That folds the bands, so the next band can be the same one, brought from another wavevector.", "The remaining notes are on the crystal's structure and ground state.", "In its magnetic order, a distortion strains the crystal by up to 1.3% and shifts atoms by up to 0.05 Å, which is averaged out in the structure that is given.", "Without a U, the gap in r²SCAN of a compound with moments on an open d shell can be several times too narrow."], "on_the_method": {"known_error": "We have no test on magnets or on bands as narrow as its electrons' and holes', whose masses depend strongly on the functional, and whose real carriers often hop as small polarons."}}, "run_times": {"this_property": ["r²SCAN single point with band energies, 6 runs (26 atoms, 512 k-points, spin-polarised): from 37 s (bands at 234 k-points) to 98 s (bands at 2 k-points) on 16 vCPUs, summing to 6.4 min.", "BoltzTraP2, band interpolation and Boltzmann transport (26 atoms, 6 bands, 583 irreducible k-points): 15 s on 4 vCPUs (AMD EPYC).", "Together these used 1.7 vCPU-hours."]}}